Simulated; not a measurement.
{"formula": "YNi2B2C", "space_group": "I4/mmm", "property": "the thermal expansion, the Grüneisen parameter, and the volume and bulk modulus when warm", "method": {"name": "quasi-harmonic phonons, starting from the crystal as relaxed in r²SCAN", "program": "The DFT code; the learned potential PET-OMAD; the learned potential PET-MAD; the learned potential PET-OMat", "settings": {"functional": "r2SCAN", "axes": false}, "run_in": "r²SCAN", "by_quantity": ["bulk modulus: r²SCAN, Reuss's bound at 300 K", "Grüneisen parameter: r²SCAN, quasi-harmonic to first order, at 300 K", "heat capacity: r²SCAN, quasi-harmonic to first order, at constant pressure, with the electrons' part, if any, at 300 K", "linear thermal expansion: r²SCAN, quasi-harmonic to first order, at 300 K; a mean over directions", "mean linear thermal expansion: r²SCAN, quasi-harmonic to first order; a mean over directions"], "in_general": "Phonons at a few wavevectors are calculated with the crystal pulled and pushed, after relaxing it in the chosen functional. Grüneisen's relation gives the expansion, at the volume of 0 K. Further anharmonicity and magnetic disorder are left out. For 50 simple crystals at 300 K, PBEsol and r²SCAN were typically 5–10% off measurement, and one time in ten a quarter off (Adachi, 2009; Corruccini and Gniewek, 1961; others). The DFT code gives the forces and stresses. Our own scripts take the compliance and the phonons by finite differences, and sum over the modes. Learned potentials, on structures that they relaxed, usually guide the choice of wavevectors and swelling.", "caveats": ["Learned potentials only chose its wavevectors and screened its stability.", "This first-order formula was chosen here over the full quasi-harmonic one because it matched measured expansions better, and this crystal may have been among those compared."]}, "structure": {"cell": {"a": 3.519, "c": 10.404}, "sites": [["Y", "2a", 0, 0, 0], ["Ni", "4d", 0, 0.5, 0.25], ["B", "4e", 0, 0, 0.3565], ["C", "2b", 0, 0, 0.5]], "relaxed_in": "r²SCAN", "starting_structure": "a calculated one from the Materials Project"}, "values": {"mean_linear_thermal_expansion_at_300_K_by_r²SCAN_in_10⁻⁶/K": 7.8, "mean_linear_thermal_expansion_from_300_to_1000_K_by_r²SCAN_in_10⁻⁶/K": 9.2, "mean_Grüneisen_parameter_at_300_K_by_r²SCAN": 1.49, "thermal_pressure_coefficient_at_300_K_by_r²SCAN_in_MPa/K": 4.39, "Reuss_bulk_modulus_at_300_K_by_r²SCAN_in_GPa": "185.8 (and 193.7 at 0 K without vibrations)", "heat_capacity_at_constant_pressure_at_300_K_by_r²SCAN_in_J/(K·mol_of_atoms)": 19.5, "volume_at_300_K_with_vibrations_by_r²SCAN_in_Å³_per_atom": "10.86 (and 10.74 without them)", "mean_linear_thermal_expansion_at_300_K_in_the_full_quasi-harmonic_approximation_by_r²SCAN_in_10⁻⁶/K": 8.0, "share_of_the_positive_part_of_the_expansion_at_300_K_that_modes_with_a_negative_Grüneisen_parameter_cancel_by_r²SCAN_in_%": 0}, "notes_on_the_results": {"notes": ["Thermal expansion, quasi-harmonic to first order, in the DFT code with r²SCAN. The phonons are frozen waves at 3 special wavevectors, in supercells of up to 12 atoms, with the crystal pulled and pushed by up to 0.8%. The wavevectors were chosen by the learned potentials PET-OMAD and PET-MAD, which give 7.5 and 7.5 × 10⁻⁶/K for the mean coefficient, on structures that the potentials relaxed and DFT didn't. In our tests such a set typically missed a denser one's mean coefficient by 1%, and one time in ten by 4%.", "At 300 K the mean linear coefficient is 7.8 × 10⁻⁶/K. The mean coefficient is 3.2 at 100 K, 6.3 at 200 K, 8.5 at 400 K, 9.0 at 500 K, 9.5 at 700 K, 9.9 at 1000 K and 10.1 at 1300 K, and averages 9.2 from 300 to 1000 K. The modes and the stiffness are kept as at 0 K, so a real crystal's coefficient usually rises further when hot.", "At 300 K the coefficient is the mean Grüneisen parameter, 1.49, times the heat capacity, 2.95 J/(K cm³), over three times the bulk modulus, 188.5 GPa by Reuss's bound, all at the volume that zero-point motion gives at 0 K. The first two multiply to the thermal pressure coefficient, by which the pressure rises at fixed volume: 4.39 MPa/K. The full quasi-harmonic approximation, which lets the crystal soften as it swells and here, as a simplification, takes each frequency as a straight line in the strain, gives 8.0 × 10⁻⁶/K, which is no surer.", "The lowest third of the modes, at 155 cm⁻¹ on average and with 51% of their kinetic energy on Ni, have a Grüneisen parameter of 1.35, and add 2.9 × 10⁻⁶/K to the mean coefficient. For the middle third (320 cm⁻¹, 48% on Ni) those are 1.77 and 3.3, and for the highest (664 cm⁻¹, 64% on B) 1.32 and 1.5. In our test, a finer set of wavevectors typically moved such a parameter by under 0.1, but by up to 0.4, and a frequency by up to 6%. The electrons add 0.1 × 10⁻⁶/K to the mean coefficient. No mode at these wavevectors has a negative Grüneisen parameter.", "Zero-point motion changes the static crystal's volume by +0.75%, and warming to 300 K by a further +0.40%, which makes 10.86 Å³ per atom. That takes the bulk modulus from the static crystal's 193.7 GPa to 185.8. The heat capacity at 300 K is 19.3 J/(K·mol of atoms) at constant volume, and 19.5 at constant pressure. Of each, 0.3 is the electrons'.", "The calculated modes' frequencies follow, in cm⁻¹ at the volume of 0 K, with each one's Grüneisen parameter under an even pressure in brackets. At the zone-boundary point q = (0, 0, 1), which stands for 25.0% of the zone: 2 × 82 (0.47), 2 × 109 (1.13), 112 (2.69), 209 (1.44), 213 (1.33), 2 × 275 (1.49), 304 (0.94), 2 × 418 (1.93), 2 × 428 (2.35), 2 × 501 (0.96), 827 (0.95), 1274 (0.97). At q = (1/2, 0, 1/2), which stands for 50.0% of the zone: 116 (2.03), 124 (0.52), 156 (2.10), 203 (1.01), 206 (1.45), 215 (1.34), 217 (1.58), 227 (1.75), 240 (1.98), 362 (1.83), 420 (2.21), 441 (2.03), 445 (1.93), 455 (1.83), 492 (0.76), 518 (0.67), 812 (1.08), 1259 (0.96). At q = (1/2, 1/2, 0), which stands for 25.0% of the zone: 99 (2.23), 166 (2.24), 169 (2.17), 170 (0.77), 177 (0.66), 202 (0.96), 203 (0.36), 221 (1.20), 291 (1.97), 403 (1.76), 425 (2.07), 426 (2.25), 450 (1.60), 479 (1.85), 490 (1.03), 499 (0.57), 814 (1.06), 1252 (0.95). Here q is in the reciprocal axes of the conventional cell.", "In DFT the crystal is stable at the wavevectors that were calculated, near the volume that zero-point motion gives it, and hasn't been tested elsewhere. The electrons are smeared by 0.25 eV, which can hide an instability that comes from states near the Fermi level. The crystal is stable throughout the zone in the learned potentials PET-OMAD, PET-MAD and PET-OMat, on structures that the potentials relaxed and DFT didn't. Left out are defects, melting and other changes of phase, and any anharmonicity beyond the modes' shift with strain."], "on_the_method": {"caveats": ["The wavevectors were chosen by the learned potentials PET-OMAD and PET-MAD, which give 7.5 and 7.5 × 10⁻⁶/K for the mean coefficient, on structures that the potentials relaxed and DFT didn't. In our tests such a set typically missed a denser one's mean coefficient by 1%, and one time in ten by 4%.", "For the middle third (320 cm⁻¹, 48% on Ni) those are 1.77 and 3.3, and for the highest (664 cm⁻¹, 64% on B) 1.32 and 1.5. In our test, a finer set of wavevectors typically moved such a parameter by under 0.1, but by up to 0.4, and a frequency by up to 6%."]}}, "run_times": {"this_calculation": ["The learned potential PET-OMAD, relaxation, and quasi-harmonic phonons in supercells (6-atom unit cell): 37 s on 4 vCPUs (AMD EPYC).", "The learned potential PET-MAD, relaxation, and quasi-harmonic phonons in supercells (6-atom unit cell): 52 s on 4 vCPUs (AMD EPYC).", "The learned potential PET-OMat, relaxation, and quasi-harmonic phonons in supercells (6-atom unit cell): 37 s on 4 vCPUs (AMD EPYC).", "r²SCAN single point, 16 runs: from 8 s (6 atoms, 1,600 k-points) to 75 s (12 atoms, 196 k-points) on 4 vCPUs, summing to 6.7 min.", "r²SCAN single point, 20 runs (12 atoms, 240 k-points): 12 to 29 s each on 16 vCPUs, summing to 5.8 min.", "Together these used 2.1 vCPU-hours."]}}